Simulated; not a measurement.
{"formula": "LaRhSi2", "space_group": "Cmcm", "property": "electric field gradients and quadrupole couplings", "method": {"name": "r²SCAN", "program": "dft", "known_error": "In our tests on 74 crystals, 83 quadrupole couplings of various elements lay typically 10% from the measured ones, and within 25% four times in five, though small ones can be far off."}, "notes": ["The gradients are for atoms at rest. Vzz is the tensor's principal value of largest size. A coupling is the size of eQVzz/h, for the isotope's tabulated quadrupole moment Q (Stone, IAEA, INDC(NDS)-0833, 2021). A site's number counts its element's sites in the structure's order."], "caution": "Some of these results are doubtful; see the notes after them.", "values": {"sites": {"La": {"Vzz_1e21_V_per_m2": 3.85, "asymmetry": 0.5, "Vzz_axis": "along b", "isotope": "139La", "quadrupole_coupling_size_MHz": 19.2, "highest_NQR_line_MHz": 4.0}, "Rh": {"Vzz_1e21_V_per_m2": -1.93, "asymmetry": 0.84}, "Si1": {"Vzz_1e21_V_per_m2": 3.23, "asymmetry": 0.03}, "Si2": {"Vzz_1e21_V_per_m2": -2.26, "asymmetry": 0.7}}}, "structure": {"cell": {"a": 4.339, "b": 16.952, "c": 4.204}, "sites": [["La", "4c", 0, 0.1058, 0.25], ["Rh", "4c", 0, 0.3192, 0.25], ["Si", "4c", 0, 0.4598, 0.25], ["Si", "4c", 0, 0.7505, 0.25]], "relaxed_in": "r²SCAN", "starting_structure": "a calculated one from the Open Quantum Materials Database"}, "ground_state": {"method": "r²SCAN", "program": "dft", "energy_above_hull_meV_per_atom": 5, "magnetic_order": "none"}, "notes_on_the_results": {"notes": ["At Rh, Si1 and Si2, a coarser mesh of k-points may change the gradient by up to a quarter, or by 0.04 × 10²¹ V/m² where it is small.", "Where the asymmetry is near 1, Vzz's sign and axis say little."]}, "run_times": {"this_property": ["r²SCAN single point with electric field gradients, 2 runs (8 atoms): 5 s (1,200 k-points) and 7 s (2,560 k-points) on 16 vCPUs (AMD EPYC)."]}}